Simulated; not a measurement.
{"series": "The step along [0-11] (that of faces tilted towards (100)) between (211) terraces, on the (12 5 5) faces of bcc crystals", "what_changes": "the crystal", "about": "These values are gathered from the members' own records, and the series may have further members that aren't given here. A pair of members is compared in the methods that have both. The methods disagree on it if two put it in opposite orders, each by more than any stated margin, and it's otherwise too close to tell if one is within that margin. Signs are counted likewise. A percentage is null where the mean size is within the margin. Agreement between methods doesn't show that they're right.", "quantities": [{"quantity": "the step's energy, in meV/Å", "methods_and_checks": ["Single points in VASP on PBEsol's structures, each stretched to the method's own bulk lattice, at 0 K and with no reconstruction. The slabs are about 18 Å thick, with 0.3 eV of smearing. The method missed our check against 13 measured step energies: r²SCAN+rVV10 was within 20% on Cu, Ag, Pt and Pb, but far off on TiN(111) and Nb(110). Its dipoles were 28% and 76% under two measured ones."], "members": [{"member": "Mo", "r²SCAN+rVV10": 114.0, "PBEsol": 106.2, "RPBE": 93.8, "LDA": 109.2}, {"member": "W", "note": "In r²SCAN+rVV10, spin lowers the thinner slab by 5 meV for each period of step, so that method's values, which are without spin, aren't of its lowest state. The other methods weren't tried with spin.", "r²SCAN+rVV10": 164.9, "PBEsol": 150.2, "RPBE": 138.1, "LDA": 150.8}], "agreement": {"margin": 3.0, "all methods": {"on_each_member's_sign": {"agree": 2, "disagree": 0}, "on_each_pair's_order": {"agree": 1, "disagree": 0}}, "PBEsol against r²SCAN+rVV10": {"on_each_member's_sign": {"agree": 2, "disagree": 0}, "on_each_pair's_order": {"agree": 1, "disagree": 0}, "mean_difference": -11.3, "mean_absolute_difference_as_percent_of_the_mean_size": 8.1, "mean_absolute_difference_in_changes_between_members_as_percent_of_their_mean_size": 13.6}, "RPBE against r²SCAN+rVV10": {"on_each_member's_sign": {"agree": 2, "disagree": 0}, "on_each_pair's_order": {"agree": 1, "disagree": 0}, "mean_difference": -23.5, "mean_absolute_difference_as_percent_of_the_mean_size": 16.9, "mean_absolute_difference_in_changes_between_members_as_percent_of_their_mean_size": 13.0}, "LDA against r²SCAN+rVV10": {"on_each_member's_sign": {"agree": 2, "disagree": 0}, "on_each_pair's_order": {"agree": 1, "disagree": 0}, "mean_difference": -9.45, "mean_absolute_difference_as_percent_of_the_mean_size": 6.8, "mean_absolute_difference_in_changes_between_members_as_percent_of_their_mean_size": 18.3}}}, {"quantity": "the step's dipole, in debye for each period", "methods_and_checks": ["Single points in VASP on PBEsol's structures, each stretched to the method's own bulk lattice, at 0 K and with no reconstruction. The slabs are about 18 Å thick, with 0.3 eV of smearing. The method missed our check against 13 measured step energies: r²SCAN+rVV10 was within 20% on Cu, Ag, Pt and Pb, but far off on TiN(111) and Nb(110). Its dipoles were 28% and 76% under two measured ones."], "members": [{"member": "Mo", "r²SCAN+rVV10": 0.163, "PBEsol": 0.142, "RPBE": 0.152, "LDA": 0.132}, {"member": "W", "note": "In r²SCAN+rVV10, spin lowers the thinner slab by 5 meV for each period of step, so that method's values, which are without spin, aren't of its lowest state. The other methods weren't tried with spin.", "r²SCAN+rVV10": 0.243, "PBEsol": 0.215, "RPBE": 0.229, "LDA": 0.199}], "agreement": {"margin": 0.02, "all methods": {"on_each_member's_sign": {"agree": 2, "disagree": 0}, "on_each_pair's_order": {"agree": 1, "disagree": 0}}, "PBEsol against r²SCAN+rVV10": {"on_each_member's_sign": {"agree": 2, "disagree": 0}, "on_each_pair's_order": {"agree": 1, "disagree": 0}, "mean_difference": -0.0245, "mean_absolute_difference_as_percent_of_the_mean_size": 12.1, "mean_absolute_difference_in_changes_between_members_as_percent_of_their_mean_size": 8.7}, "RPBE against r²SCAN+rVV10": {"on_each_member's_sign": {"agree": 2, "disagree": 0}, "on_each_pair's_order": {"agree": 1, "disagree": 0}, "mean_difference": -0.0125, "mean_absolute_difference_as_percent_of_the_mean_size": 6.2, "mean_absolute_difference_in_changes_between_members_as_percent_of_their_mean_size": 3.7}, "LDA against r²SCAN+rVV10": {"on_each_member's_sign": {"agree": 2, "disagree": 0}, "on_each_pair's_order": {"agree": 1, "disagree": 0}, "mean_difference": -0.0375, "mean_absolute_difference_as_percent_of_the_mean_size": 18.5, "mean_absolute_difference_in_changes_between_members_as_percent_of_their_mean_size": 16.2}}}]}